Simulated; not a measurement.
{"formula": "Li4InTaO6", "space_group": "C2", "property": "orbital make-up of the electronic states", "method": {"name": "r²SCAN, with Löwdin's projections of the states", "program": "our DFT code", "known_error": "In our tests on 61 crystals, our DFT code and VASP agreed within 0.05 eV on a centre and 1 point on a share nine times in ten, but another choice of orbitals often changes a share by 10 to 60% of itself, and typically moves a centre by 0.1 eV, or by 0.3 for an early metal's d and 0.7 for a metal's p."}, "notes": ["Our DFT code projects the states on free atoms' orbitals, made orthogonal by Löwdin's method, and our own script averages over energy, so counts and shares are approximate.", "A shell's centre is the mean energy of the middle 80% of its filled states, over all its element's atoms, and its marks are the means around their 10% and 90% points. Its count includes its share of the bonds, so a formally empty shell has one too.", "What a shell has below the lowest energy that is counted, as in the 2s bands of N, O and F, is left out, so its count can be short.", "Energies are from the valence-band top, and states are counted down to −12 eV, or −17 for In 5s. A shell may have gaps between its marks, so its centre is a mean and needn't be a level. Weight in a distant band can pull a mark far out, and the centre too.", "The shares of the highest filled and the lowest empty state are means over any states that are degenerate with them. Those within 0.3 eV can differ, since a flatter band nearby can outweigh that state.", "The rest of the states lies in shells that aren't named, such as most elements' outer s, or in no orbital, as between the atoms. Most metals' empty p shells aren't projected on, so their neighbours' counts and shares take in part of that weight.", "These states are calculated without spin–orbit coupling, which would split In 5p and Ta 5d.", "The remaining notes are on the crystal's structure and ground state.", "In a wide-gap oxide of Ti, V, Nb, Ta, Mo or W, the gap in r²SCAN is typically 0 to 15% below the measured edge of absorption, by our tests."], "structure": {"cell": {"a": 5.314, "b": 9.182, "c": 5.205, "beta": 110.08}, "sites": [["Li", "2a", 0, 0, 0], ["Li", "2a", 0, 0.3103, 0], ["Li", "2a", 0, 0.6444, 0], ["Li", "2b", 0, 0.1534, 0.5], ["In", "2b", 0, 0.8212, 0.5], ["Ta", "2b", 0, 0.4864, 0.5], ["O", "4c", 0.2318, 0.4878, 0.2692], ["O", "4c", 0.2292, 0.6441, 0.7399], ["O", "4c", 0.235, 0.3357, 0.737]], "relaxed_in": "r²SCAN", "starting_structure": "a calculated one from the Open Quantum Materials Database"}, "values": {"filled_shells": {"In 5s": {"electrons_per_atom": 0.5, "centre_eV": -4.85, "lower_mark_eV": -6.1, "upper_mark_eV": -2.3}, "In 5p": {"electrons_per_atom": 0.7, "centre_eV": -3.16, "lower_mark_eV": -4.1, "upper_mark_eV": -1.3}, "Ta 5d": {"electrons_per_atom": 2.4, "centre_eV": -3.44, "lower_mark_eV": -4.7, "upper_mark_eV": -2.0}, "O 2p": {"electrons_per_atom": 5.1, "centre_eV": -1.78, "lower_mark_eV": -3.9, "upper_mark_eV": -0.3}}, "shares_within_0.3_eV_of_the_valence_band_top_percent": {"O 2p": 96, "the rest": 3}, "shares_within_0.3_eV_of_the_conduction_band_bottom_percent": {"Ta 5d": 60, "In 5s": 16, "O 2p": 13, "the rest": 10}, "shares_of_the_highest_filled_state_percent": {"O 2p": 97, "the rest": 3}, "shares_of_the_lowest_empty_state_percent": {"Ta 5d": 51, "In 5s": 22, "O 2p": 7, "the rest": 20}}, "ground_state": {"method": "r²SCAN", "program": "our DFT code", "energy_above_hull_meV_per_atom": 47, "magnetic_order": "none"}, "run_times": {"this_property": ["Our DFT code, r²SCAN single point with density of states (12 atoms, 180 k-points, 2,028-point k-mesh for the density of states): 41 s on 16 vCPUs (Intel Xeon)."]}}